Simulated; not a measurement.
{"formula": "C10H10Br4", "space_group": "P2_1/c", "property": "effective masses", "method": {"name": "r²SCAN+rVV10 without spin–orbit coupling or phonons, as the bare bands' conductivity masses, averaged over each edge's carriers at 300 K", "program": "The DFT code and BoltzTraP2 26.3.1", "known_error": "We have no test on crystals of molecules, whose masses depend strongly on the functional, and whose real carriers often hop as small polarons."}, "notes": ["A carrier's mass is the harmonic mean over directions.", "The distance to the next band is the least at one k-point, among the states within 0.1 eV of the edge.", "Spin–orbit coupling splits a degenerate valence top, and can make the holes' density-of-states mass lighter.", "Values are capped at 50 mₑ. A heavier mass is only rough, and the interpolation's noise can make it far too light.", "Coordinates of k are in the reciprocal axes of the conventional cell.", "The remaining notes are on the crystal's structure and ground state.", "In a crystal of molecules, the gap in r²SCAN+rVV10 was typically 35 to 45% narrower than by G₀W₀ in our tests."], "caution": "Some of these results are doubtful; see the notes after them.", "values": {"electron_mass_mₑ": 1.0, "electron_masses_by_direction_mₑ": {"along b": 0.36, "along c": 5.4, "normal to the bc plane": 18}, "electron_density_of_states_mass_mₑ": 2.8, "effective_density_of_conduction_states_at_300_K_per_cm3": 1.1e+20, "conduction_bottom_at": "zone-boundary point k = (0.5, 0, 0)", "distance_to_the_next_conduction_band_eV": 0.0, "hole_mass_mₑ": 2.4, "hole_masses_by_direction_mₑ": {"along b": 0.97, "along a": 4.5, "normal to the ab plane": "over 50"}, "hole_density_of_states_mass_mₑ": 6.6, "effective_density_of_valence_states_at_300_K_per_cm3": 4.3e+20, "valence_top_at": "zone-boundary point k = (0, 0.5, 0.5)", "distance_to_the_next_valence_band_eV": 0.0}, "structure": {"cell": {"a": 6.783, "b": 9.87, "c": 9.023, "beta": 103.27}, "sites": [["C", "4e", 0.0501, 0.0891, 0.1251], ["C", "4e", 0.1139, 0.1822, 0.2564], ["C", "4e", 0.1471, 0.589, 0.4679], ["C", "4e", 0.1921, 0.5007, 0.5915], ["C", "4e", 0.3117, 0.675, 0.4359], ["H", "4e", -0.0087, 0.232, 0.2939], ["H", "4e", 0.2181, 0.1351, 0.3521], ["H", "4e", 0.3116, 0.6837, 0.3158], ["H", "4e", 0.3443, 0.5006, 0.6636], ["H", "4e", 0.4601, 0.6438, 0.5007], ["Br", "4e", 0.2768, 0.1656, 0.6998], ["Br", "4e", 0.2877, 0.6344, 0.0023]], "relaxed_in": "r²SCAN+rVV10", "starting_structure": "a measured one from the Crystallography Open Database"}, "ground_state": {"method": "r²SCAN+rVV10", "program": "dft", "energy_above_hull_meV_per_atom": 103, "magnetic_order": "none"}, "notes_on_the_results": {"notes": ["Holes, whose edge lies at the zone-boundary point k = (0, 0.5, 0.5): 0.97 mₑ along b, 4.50 along a and over 59 normal to the ab plane, with a harmonic mean of 2.36. Their density-of-states mass, with all bands and valleys, is 6.64 mₑ. Two bands meet at the edge, to within 5 meV.", "HSE06 puts the valence top at zone-boundary point k = (0, 0.5, 0), so the holes' masses may differ from these."]}, "run_times": {"this_property": ["r²SCAN+rVV10 single point with band energies, 7 runs (48 atoms, 20 k-points): from 5 s (bands at 1 k-point) to 51 s (bands at 262 k-points) on 16 vCPUs, summing to 3.1 min.", "BoltzTraP2, band interpolation and Boltzmann transport (48 atoms, 8 bands, 756 irreducible k-points): 30 s on 4 vCPUs (AMD EPYC).", "Together these used 52 vCPU-minutes."]}}